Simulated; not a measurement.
{"formula": "K2SiO3", "space_group": "P2_1/c", "property": "a calculation that gave no result", "of": "relaxed structure and ground state", "method": {"name": "r²SCAN", "program": "ABINIT 10.8.3", "in_general": "The crystal is relaxed with density functional theory in ABINIT, a plane-wave PAW code, using r²SCAN, a meta-GGA functional, with spin. DFT starts from a learned potential's guess (PET-MAD or PET-OMat) where that lies near the starting structure, and from the starting structure too where the guess goes far. A few collinear magnetic orders are tried wherever a moment survives, and the relaxation keeps the starting symmetry unless such an order lowers it. All this is at 0 K, for perfectly ordered crystals, without zero-point energy, spin–orbit coupling, a Hubbard U or long-range dispersion forces. ABINIT's PAW files are the JTH set, which was made with PBE."}, "notes": ["Its times may leave out other runs that it had begun."], "structure": {"relaxed_in": null, "starting_structure": "a measured one from the Crystallography Open Database", "before_relaxation": {"space_group": "P2_1/c", "cell": {"a": 6.27, "b": 12.808, "c": 15.788, "beta": 107.47}, "sites": [["K", "4e", 0.0203, 0.1136, 0.4194], ["K", "4e", 0.1092, 0.1185, 0.8619], ["K", "4e", 0.1189, 0.6938, 0.3005], ["K", "4e", 0.2738, 0.5856, 0.5283], ["K", "4e", 0.3442, 0.5062, 0.7802], ["K", "4e", 0.4253, 0.645, 0.9961], ["Si", "4e", 0.1718, 0.1206, 0.6372], ["Si", "4e", 0.2729, 0.1506, 0.1034], ["Si", "4e", 0.467, 0.245, 0.2875], ["O", "4e", 0.0604, 0.5869, 0.8501], ["O", "4e", 0.1018, 0.0627, 0.1131], ["O", "4e", 0.1327, 0.2363, 0.5846], ["O", "4e", 0.28, 0.7324, 0.655], ["O", "4e", 0.2825, 0.0426, 0.5838], ["O", "4e", 0.3049, 0.1966, 0.3375], ["O", "4e", 0.3492, 0.1441, 0.7373], ["O", "4e", 0.3991, 0.1306, 0.0325], ["O", "4e", 0.4681, 0.1689, 0.2026]]}}, "notes_on_the_results": {"notes": ["Our own script stopped ABINIT's run of band energies, because its log had been silent for 30 minutes. But ABINIT logs only the first k-point of such a run, so it was probably still working. That is listed as an error, though the stop was ours."]}, "run_times": {"this_calculation": ["The learned potential PET-MAD, first guess at the structure, which DFT may not use (72 atoms): 20 s on 4 vCPUs (AMD EPYC).", "ABINIT, r²SCAN single point, 2 runs (72 atoms): 31 min (4 k-points, spin-polarised, light settings) and 44 min (20 k-points) on 16 vCPUs (Intel Xeon).", "The learned potential PET-OMat, finite-difference Hessian to precondition DFT's relaxation (72 atoms): 30 s on 4 vCPUs (AMD EPYC).", "ABINIT, r²SCAN relaxation (72 atoms, 4 k-points, 6 steps): 3.8 h on 16 vCPUs (Intel Xeon).", "ABINIT, r²SCAN single point with band energies, unfinished, 2 runs (72 atoms): 71 min (8 k-points) and 1.8 h (20 k-points) on 16 vCPUs (AMD EPYC).", "Together these used 128 vCPU-hours."]}}